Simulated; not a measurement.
{"formula": "Sc2Cu2Zn3", "space_group": "C2/m", "property": "surface energy and work function", "of": {"face": "(0 0 1)", "terminations": ["half a plane of Zn, with Zn at 0.76 Å beneath it as cut", "half a plane of Zn, with Sc at 1.22 Å beneath it as cut"]}, "method": {"name": "r²SCAN on a slab", "program": "dft", "known_error": "In our r²SCAN tests, work functions were 0.2 eV too low on average and up to 0.7 (37 faces of 16 crystals), and five elements' mean surface energies within 21% of measurement; compounds' are untested."}, "notes": ["The surface stress is rough: in our test on one face of a metal, it went from 0.8 to 1.9 N/m with the mesh and the thickness.", "The cut leaves half of one plane on each side, and a face that ends in a whole plane can have very different values.", "The cut breaks 24.1 Sc–Zn (2.90 to 3.05 Å), 13.4 Cu–Zn (2.48 to 2.59 Å), 10.7 Zn–Zn (2.57 to 3.01 Å) and 5.4 Sc–Sc (3.46 Å) bonds per nm², for the two new faces together.", "The slab's two sides differ, so its energy and stress are their means, and any pair of numbers is in the order of the terminations.", "The slab is bare and stoichiometric. A learned potential (PET-OMat) chose its cut and starting positions, from which r²SCAN relaxed it, with its middle held. A reconstruction may have been missed, and no other thickness was tried."], "structure": {"cell": {"a": 9.038, "b": 4.129, "c": 6.35, "beta": 111.79}, "sites": [["Sc", "4i", 0.3568, 0, 0.2282], ["Cu", "4i", 0.355, 0, 0.7947], ["Zn", "2a", 0, 0, 0], ["Zn", "4i", 0.1196, 0, 0.4354]], "relaxed_in": "r²SCAN", "starting_structure": "a calculated one from the Alexandria database", "slab": {"atoms": 42, "thickness_A": 17.7, "surface_cell": {"a": 4.13, "b": 9.04, "gamma": 90.0}}}, "values": {"mean_surface_energy_J_per_m2": 1.51, "work_function_eV": [4.11, 3.9], "mean_tensile_surface_stress_averaged_over_directions_N_per_m": 1.0, "outer_atoms_move_out_from_slab_middle_A": [{"Zn": -0.16}, {"Zn": -0.17}]}, "ground_state": {"method": "r²SCAN", "program": "dft", "energy_above_hull_meV_per_atom": 18, "magnetic_order": "none"}, "notes_on_the_results": {"notes": ["Another cut of this face gives 1.5 J/m², as the mean of its two sides.", "Another cut of this face gives 1.51 J/m²."]}, "run_times": {"this_property": ["The learned potential PET-OMat, first guess at the structure, which DFT may not use (7 atoms): 9 s on 4 vCPUs (AMD EPYC).", "The learned potential PET-OMat, screening and relaxations of candidate slabs, 3 runs (at most 112 atoms): from 36 s (1 face) to 3.4 min (14 faces) on 16 vCPUs (AMD EPYC), summing to 4.8 min.", "r²SCAN relaxation in a fixed cell, 6 runs (cell with vacuum): from 60 s (21 atoms, 81 k-points, 4 steps) to 5.3 min (56 atoms, 27 k-points, 5 steps) on 16 vCPUs (Intel Xeon), summing to 13 min.", "r²SCAN single point, 11 runs: from 37 s (7 atoms, 2,156 k-points) to 3.4 min (56 atoms, 70 k-points, cell with vacuum) on 16 vCPUs (Intel Xeon), summing to 18 min.", "Together these used 9.6 vCPU-hours.", "These runs were for 6 cuts of its faces together."]}}